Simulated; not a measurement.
{"material": "amorphous In₁₇Sb₁₂Te₆₃Se₈", "nominal_atomic_percent": {"In": 17.0, "Sb": 12.0, "Se": 8.0, "Te": 63.0}, "how_its_cells_were_made": "A learned potential (a NEP) cooled 6 melts of about 100 atoms (starting temperature 1200 K) at 0.7 K/ps, under 0.3 GPa, and another, PET-MAD, annealed them. VASP, in r²SCAN+rVV10 without spin, then relaxed each glass's atoms and volume at 0 K. The melts were cooled under a load, which was chosen to bring six trial glasses near their measured densities. So fast a quench leaves more disorder than a real glass has, and the composition may really crystallise or unmix.", "cells": 6, "density": {"method": "The volume that VASP's r²SCAN+rVV10 gave after the learned potential's quench.", "known_error": "It was about 4% under the measured density in 32 chalcogenide glasses and films.", "g_per_cm3": 5.75}, "thermal_conductivity": {"method": "Calculated by the harmonic theory of Allen and Feldman, in r²SCAN+rVV10 without spin, by our plane-wave PAW DFT code. That relaxed each cell's atoms again at its volume, to 0.003 eV/Å, and found its force constants by perturbation theory, at 300 eV and Γ. They were interpolated to 4×4×4 wavevectors, with the long-ranged forces of the Born charges. Those forces are left out in cells 1 and 3, where the filled and empty levels at that k-point, which may be a defect's, lie within 0.5 eV, and the levels there are smeared by 0.05 eV. A mode's diffusivity sums its couplings to the others by the heat flux, and we gave that sum's delta function a Gaussian's standard deviation of 0.27 to 0.29 meV, which is four spacings of the lower half of the modes. The modes have Bose–Einstein statistics, and the structure is frozen at every temperature. Anharmonicity, the long free paths of sound waves, any electrons' heat and a film's interfaces are left out.", "known_error": "It usually reads low, and it failed its check on changes. For about 35 chalcogenide glasses and films at room temperature, it gave a median of about 0.75 of the measured value, and 0.6 to 1.15 for eight in ten. Most bulk selenides read about 0.7, as did Ge₂Sb₂Te₅, the best-measured film, while one laboratory's films and two Te-rich glasses mostly read high. It followed the changes among bulk Ge–Ga–Se glasses, but among like tellurides it did worse than assuming none. Other temperatures are unchecked, and many such glasses soften or crystallise below 600 K.", "numerical_tests": "In tests on about ten chalcogenide cells, another k-point moved the value at 300 K by up to 4%, and the recommended 500 eV by about 1% at most. Leaving out the Born charges' forces lowered it by 2 to 6%. VASP's force constants, with our own sum, gave 7% more in one cell. Twice the atoms moved GeSe₂'s by −1 ± 3%.", "cautions": ["Some of these results are doubtful; see the notes after them."], "at_300_k_w_per_m_k": 0.145, "its_standard_error_over_the_cells": 0.003, "by_cell_at_300_k_w_per_m_k": {"1": 0.134, "2": 0.139, "3": 0.152, "4": 0.149, "5": 0.145, "6": 0.153}, "thermal_diffusivity_at_300_k_mm2_per_s": 0.125, "by_temperature_w_per_m_k": {"100 K": 0.136, "150 K": 0.141, "200 K": 0.143, "250 K": 0.144, "300 K": 0.145, "400 K": 0.146, "500 K": 0.146, "600 K": 0.146}, "notes_on_the_results": {"cautions": ["In cells 1, 3 and 6, some interpolated modes away from Γ are imaginary, and are left out."]}}, "minimum_thermal_conductivity": {"method": "Cahill and Pohl's formula, for comparison, with the speeds of sound from Voigt's averages of VASP's r²SCAN+rVV10 elastic constants. For those a learned potential proposed how the ions follow a strain.", "known_error": "It reads high. For about 35 chalcogenides, the value at 300 K was a median 1.3 times the measured one, and 1.1 to 2.1 for eight in ten. Such cells' Young's moduli average about 14% under the measured ones, so the speeds are probably a little low.", "longitudinal_and_transverse_speeds_km_per_s": [2.3, 1.23], "at_300_k_w_per_m_k": 0.24, "at_high_temperature_w_per_m_k": 0.25}, "thermodynamics": {"method": "Our harmonic sums over the same r²SCAN+rVV10 modes of our DFT code, at constant volume.", "known_error": "They weren't checked against measurements. They leave out anharmonicity, expansion, the glass transition and the configurational entropy.", "heat_capacity_j_per_g_k": {"100 K": 0.172, "150 K": 0.189, "200 K": 0.196, "250 K": 0.2, "300 K": 0.202, "400 K": 0.204, "500 K": 0.205, "600 K": 0.205}, "vibrational_entropy_at_300_k_j_per_k_and_mole_of_atoms": 49.4, "zero_point_energy_mev_per_atom": 17.8}, "vibrations": {"method": "Our sums over the same harmonic r²SCAN+rVV10 modes and Allen–Feldman diffusivities of our DFT code, with the cells pooled. A participation ratio is 1 where all atoms share a mode's energy equally.", "known_error": "They weren't checked against measurements. In four cells of various glasses, VASP's wavenumbers agreed within about 5 cm⁻¹ (root mean square). So small a cell describes the lowest band poorly, and overstates a localised mode's participation ratio.", "columns": ["per cent of the modes", "their mean diffusivity in mm²/s", "per cent of the conductivity at 300 K", "their mean participation ratio at Γ", "per cent of the infrared intensity at Γ, by the Born charges of cells 2, 4, 5 and 6"], "by_wavenumber_per_cm": {"0 to 20": [3.4, 0.481, 13.5, 0.41, 1.5], "20 to 40": [13.2, 0.257, 27.7, 0.49, 4.0], "40 to 60": [16.8, 0.181, 24.8, 0.5, 7.9], "60 to 80": [14.1, 0.128, 14.6, 0.44, 12.4], "80 to 100": [8.3, 0.075, 5.0, 0.26, 11.3], "100 to 120": [8.2, 0.051, 3.3, 0.21, 12.9], "120 to 140": [9.4, 0.056, 4.2, 0.25, 16.5], "140 to 160": [11.3, 0.047, 4.2, 0.24, 14.6], "160 to 180": [9.4, 0.03, 2.2, 0.17, 9.6], "180 to 200": [4.2, 0.015, 0.5, 0.09, 5.9], "200 to 220": [1.4, 0.006, 0.1, 0.04, 2.8], "220 to 240": [0.2, 0.001, 0.0, 0.03, 0.6]}}, "dielectric_response": {"method": "Perturbation theory in r²SCAN+rVV10 by our DFT code, on one shifted k-point, with the ions' part from the harmonic modes at Γ. One soft mode can dominate that part in a cell, so these are medians over cells 2, 4, 5 and 6.", "known_error": "These weren't checked against measurements, and defect levels in a quenched cell's gap can inflate them. In 99 chalcogenide cells the electronic constant was a median 6% above that of a method in VASP, and the static one 9%. In cells 2, 4, 5 and 6, the program warned that the k-points may be too few for this response.", "electronic_dielectric_constant": 16.3, "static_dielectric_constant": 40.4, "mean_born_charges_e": {"In": 3.1, "Sb": 3.56, "Se": -2.72, "Te": -1.16}}, "run_times": ["r²SCAN+rVV10 relaxation, perturbation theory and Allen–Feldman sums in our DFT code, 2 runs (98 atoms): 2,870 to 3,074 s each on 16 vCPUs (AMD EPYC).", "r²SCAN+rVV10 relaxation, perturbation theory with a field and Allen–Feldman sums in our DFT code, 4 runs (98 to 102 atoms): 2,927 to 3,813 s each on 16 vCPUs (AMD EPYC)."]}